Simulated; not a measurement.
{"formula": "HgPuRuO6", "space_group": "C2/c", "property": "relaxed structure and formation energy", "method": {"name": "r²SCAN+U (U = 1 eV on Pu)", "program": "dft", "known_error": "On 18 oxides and halides of Np and Pu in our tests, each left out of the fit of its elements' energies, it missed measured formation enthalpies by 0.04 eV per atom on average, but, partly against estimated enthalpies, it put some halides 0.05 to 0.27 too low."}, "notes": ["A learned potential took the relaxation's first steps, and DFT finished it. No distortion of lower symmetry was looked for, except any that an order of spins or orbitals brings, so the crystal may be unstable against one.", "The values with spin–orbit coupling rest on a further run, with no atom moved and the spins started along c. All the others leave it out.", "The hull is built from a list of measured and predicted phases of these elements, in the same method. Most of those were relaxed by a learned potential and then loosely by DFT, which in a few left the potential's cell as it was.", "The energies of the metals with a U, and of O₂, F₂ and Cl₂, each have a shift that is fitted to measured formation enthalpies.", "The density takes Pu's mass number as 244.", "A label such as O1 counts that element's sites, in the structure's order.", "Our list of phases has no other structure of this formula, so none was compared.", "The moments on plutonium are the spins alone, without the orbital moment, which opposes the spin and is usually as large or larger. The real moments on plutonium, and their order, may be quite different, or they may vanish.", "Plutonium has no stable isotope, so this crystal is radioactive.", "Its gap is called direct or indirect in the zone of the magnetic cell, which is twice as large as the crystal's primitive cell and folds its bands.", "The formation energy isn't corrected for spin–orbit coupling.", "The magnetic orders were compared without spin–orbit coupling, which is strong on Ru, and can change which is lowest.", "r²SCAN+U can choose the wrong magnetic order, or give one to a crystal that really has none."], "caution": "Some of these results are doubtful; see the notes after them.", "structure": {"cell": {"a": 5.588, "b": 9.274, "c": 9.709, "beta": 92.98}, "sites": [["Hg", "4a", 0, 0, 0], ["Pu", "4e", 0, 0.3606, 0.25], ["Ru", "4e", 0, 0.6961, 0.25], ["O", "8f", 0.1194, 0.4599, 0.6406], ["O", "8f", 0.1515, 0.1571, 0.6347], ["O", "8f", 0.1971, 0.2068, 0.1426]], "relaxed_in": "r²SCAN+U (U = 1 eV on Pu)", "before_relaxation": {"source": "a calculated one from the Alexandria database", "space_group": "P-31c", "cell": {"a": 5.343, "c": 10.198}, "sites": [["Hg", "2b", 0, 0, 0], ["Pu", "2c", "1/3", "2/3", 0.25], ["Ru", "2d", "2/3", "1/3", 0.25], ["O", "12i", 0.0111, 0.3635, 0.6413]]}}, "values": {"formation_energy_eV_per_atom": -1.656, "energy_above_hull_meV_per_atom": 132, "band_gap_eV": 0.83, "gap_is_direct": false, "least_direct_gap_eV": 0.84, "density_g_per_cm3": 8.48, "volume_Å3_per_atom": 13.96, "magnetic_order": "antiferromagnetic", "kind_of_order_is_decided_in_this_method": true, "net_moment_μB_per_formula_unit": 0.0, "band_gap_with_spin_orbit_eV": 0.78, "dimensions_of_bonding": 3, "is_polar": false, "nearest_neighbours_Å": {"Ru–O": 1.93, "Pu–O": 2.1, "Hg–O": 2.11}, "neighbours": {"Hg": "6 O (2 at 2.11, 2 at 2.58 and 2 at 2.61 Å, the nearest two 180° apart)", "Pu": "6 O (2 at 2.10, 2 at 2.11 and 2 at 2.20 Å) [PuO₆ octahedron, angles 74 to 100°]", "Ru": "6 O (2 at 1.93, 2 at 1.94 and 2 at 1.98 Å) [RuO₆ octahedron, angles 83 to 93°]", "O1": "1 Ru at 1.93 Å, 1 Pu at 2.10 Å and 1 Hg at 2.61 Å", "O2": "1 Ru at 1.98 Å, 1 Hg at 2.11 Å and 1 Pu at 2.20 Å", "O3": "1 Ru at 1.94 Å, 1 Pu at 2.11 Å and 1 Hg at 2.58 Å"}, "shortest_distances_of_other_pairs_Å": {"Pu–Ru": 3.11, "Hg–Ru": 3.72, "Hg–Pu": 3.83}, "lowest_mixture_of_other_formulas": [{"formula": "Hg2Ru2O7", "space_group": "Fd-3m", "share_of_atoms": 0.611, "formation_energy_eV_per_atom": -0.956}, {"formula": "PuO2", "space_group": "Fm-3m", "share_of_atoms": 0.333, "formation_energy_eV_per_atom": -3.613, "structure_is_from": "the Materials Project"}, {"formula": "O2", "share_of_atoms": 0.056}], "energy_above_that_mixture_meV_per_atom": 132}, "notes_on_the_results": {"notes": ["The crystal's relaxation began in space group P-31c with 18 atoms in the primitive cell, and didn't keep that symmetry.", "Through its 6 O, Hg shares corners with 6 Pu and 6 Ru. Through its 6 O, Pu shares edges with 3 Ru, and corners with 6 Hg. Through its 6 O, Ru shares edges with 3 Pu, and corners with 6 Hg.", "The formation energy is relative to solid Hg, Pu's fitted energy, hcp Ru and O₂'s fitted energy.", "Occupations of the f shells' natural orbitals, out of 1 for each spin, with U = 1 eV on Pu: Pu, majority 0.99 × 2, 0.97, 0.39, 0.33, 0.25, 0.02 and minority 0.23, 0.21, 0.16, 0.08, 0.06 × 2, 0.02. These 5f orbitals are found without spin–orbit coupling, which would mix them, so the real states are combinations of them.", "The electrons with a U may settle in several states, and this is the lowest that a search found in this cell.", "Spin–orbit coupling changes the gap by at most a third, and on average narrows the direct gaps by under a third of the least one, so the bands are taken not to be inverted by it. Its band edges weren't searched for again with spin–orbit coupling, so its gap with that may be too wide.", "The crystal has moments on Ru, which has no U, and in our tests on such compounds the gap in r²SCAN+U was typically a third of HSE06's."]}, "run_times": {"relaxation_and_ground_state": ["The learned potential PET-OMat, first guess at the structure, which DFT may not use (18 atoms): 11 s on 4 vCPUs (AMD EPYC).", "r²SCAN+U single point, 19 runs: from 7 s (18 atoms, 75 k-points, light settings) to 77 s (18 atoms, 48 k-points, spin-polarised) on 4 vCPUs (AMD EPYC), summing to 9.6 min.", "r²SCAN+U single point, 18 runs (spin-polarised): from 16 s (36 atoms, 54 k-points, light settings) to 5.8 min (36 atoms, 84 k-points) on 16 vCPUs, summing to 23 min.", "r²SCAN+U search for the lowest filling of the orbitals, 3 runs (spin-polarised, light settings): from 17 s (36 atoms, 6 k-points) to 78 s (18 atoms, 12 k-points) on 4 vCPUs (AMD EPYC), summing to 1.9 min.", "r²SCAN+U relaxation, 8 runs (spin-polarised): from 26 s (18 atoms, 75 k-points, 2 steps) to 9.8 min (18 atoms, 75 k-points, 18 steps) on 16 vCPUs, summing to 39 min.", "r²SCAN+U single point with band energies, 4 runs (36 atoms, spin-polarised): from 45 s (24 k-points, bands at 14 k-points) to 5.5 min (84 k-points, bands at 94 k-points) on 16 vCPUs, summing to 11 min.", "r²SCAN+U+SOC single point with band energies (36 atoms, 24 k-points, bands at 14 k-points): 6.1 min on 16 vCPUs (AMD EPYC).", "Together these used 22 vCPU-hours."]}}